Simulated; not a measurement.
{"film": "amorphous InGaZnO₄ (cooled at 3 K/ps)", "defect": "two H in an oxygen vacancy", "series": "Pairs of H in oxygen vacancies in amorphous InGaZnO₄ (cooled at 3 K/ps), from site to site", "method": "Plane-wave PAW DFT in our DFT code, at the one k-point (¼, ¼, ¼) and at the film's own fixed lattice. r²SCAN found the structures, with the middle of a smooth cutoff at 330 eV in the searches and then at 540 eV. HSE06, DD-PBE0 and HISS are single points at those structures, at 510 eV. DD-PBE0 has 1/ε∞ = 0.275 of exact exchange, by the film's calculated ε∞, and HISS is a double range-separated hybrid. An even number of electrons was relaxed without spin, and then tested for a lower magnetic state in r²SCAN, but in the hybrids only at saddles with a narrow gap. \"HSE06, relaxed\" is no single point, but has each structure converged again in HSE06. At each charge DFT relaxed starting structures about the site, and for a full shell that stayed there a learned potential proposed more. The lowest form at the site was taken, which needn't be the lowest in the cell. Where hops were searched, it then settled, step by step, into any lower minimum that it reaches with its electrons kept, either over less than 0.2 eV or, if that minimum is no hop away, by a way no higher than its lowest hop. Values are for the settled form unless they say otherwise. At charge 0 only forms with both H on metals were searched, and others may lie lower. At +2, which was searched less widely, the pair is H₂, or one H on metal with a hydroxyl near it. A formation energy has the Fermi level at the conduction edge, counts O from ½O₂ and H from ½H₂ at rest, and has Kumagai and Oba's correction for a charge's images. A level (q/q′) is the Fermi level at which those charges tie. Levels are counted from the same method's conduction edge in the perfect cell, with its atoms at rest, so a negative one is in the gap and a positive one in the band. That edge is at Γ, from a 2×2×2 mesh. Electrons that spread over more than a quarter of the atoms are the band's, and give no value. Atoms' shares and charges, lengths and harmonic wavenumbers are r²SCAN's. A free energy adds the ideal gas and three modes for each atom that comes or goes, and no other change in the film's vibrations or edges. To see whether the glass itself had relaxed, each full shell's form was undone, with any missing O put back in the best of up to 25 holes. A form one hop away wasn't, and may include such a gain. It's the end of one of the lowest few hops, and others may end lower. In, Ga and Zn count as bonded to O within 2.65, 2.35 and 2.5 Å, and to H within 2.45, 2.2 and 2.25. A bond to O is broken or made if it passes that by 0.15 Å on both sides. Coordinates are in Å from the O, the vacant site, the H or the middle of two H.", "film's_making": "The film is modelled by 8 cubic, periodic and stoichiometric cells of 168 atoms, with no surface and no hydrogen of their own. A learned potential cooled each from a melt, at 3 K/ps from 1,900 to 700 K, at no pressure. r²SCAN relaxed the cells to zero pressure, though a cube keeps a shear stress of about 1 GPa, and aged them: it put a vacancy (neutral, and +2) or a proton at each O, or a hydride beside each metal atom, relaxed, undid that and relaxed again, and kept any form that was over 0.04 eV lower with no O–O or metal–metal bond. A wider search can still find lower ones. A sputtered or ALD film isn't made so, and its structure may differ.", "known_errors": "At 34 sites r²SCAN's search was repeated with twice the effort and another seed. Of their 60 forms, 49 kept their energy within 0.05 eV. Seven came out lower, by up to 0.4 eV (about 30% of r²SCAN's gap), and four higher, by up to 0.75. Forms in five compositions were relaxed again in cells eight times as large, in r²SCAN at the lower cutoff and with no new search. Some bare vacancies then gave their electrons to the band, and fell by 0.4 to 1.5 eV (30% of r²SCAN's gap or more), so the small cell can hold forms that a film wouldn't. They were all three neutral ones whose filled level lay within 0.3 eV of the conduction edge, three of 13 from there to 0.7, and seven of nine at +1 within 0.6, but none of 13 deeper forms. With electrons kept at the defect, 39 levels moved by 0.05 eV (root mean square; 4% of that gap), and 81 formation energies by 0.06, but 20 others, in which more than five atoms move over 0.5 Å, by 0.18 (15%). At the same structures, 16 r²SCAN levels differed in VASP by 0.04 eV, and 40 formation energies by 0.07 (root mean squares; 3 and 5% of the gap). From each method's conduction edge, 29 levels lay on average 0.57 eV higher in r²SCAN than in the RPA with G₀W₀'s edge, and 0.40 higher in HSE06 (19 and 14% of G₀W₀'s gap). DD-PBE0's and HISS's differed from the RPA's by 2 and 5% of it (root mean squares), though their gaps are 17% wider.", "lab_check": "We found no measured thermodynamic level or formation energy of this defect in an amorphous film, so those and their trends with composition are unchecked. HSE06's gap of amorphous InGaZnO₄ is 21% under measured ones, and DD-PBE0's and HISS's are 8 to 9% over.", "cell": {"atoms": "In24 Ga24 Zn24 O96", "side_Å": 12.85, "film's_density_g/cm³": 5.88}, "site": "cell 3, site 72 (InGaZn2), an O that was chosen at random, apart from its cell's others", "that_O_in_the_perfect_film": {"its_metals_(and_how_many_O_each_has)": "Ga at 1.88 Å (4 O), Zn at 2.02 Å (4 O), Zn at 2.10 Å (5 O), In at 2.29 Å (6 O)", "Bader_charge_e": -1.3, "electron's_potential_energy_over_the_mean_at_O_eV": -0.1, "atoms_within_3.5_Å_xyz": "O 0.00 0.00 0.00; Ga -0.05 1.74 0.72; Zn 1.02 0.22 -1.73; Zn -1.71 -1.06 -0.61; In 0.62 -1.18 1.86; O 0.46 1.29 2.51; O 2.45 -0.33 1.48; O -2.67 -0.65 0.96; O 2.35 -1.19 -1.30; O -1.65 2.48 0.30; O -0.79 -2.46 -1.56; O 1.41 2.78 0.29; O -0.12 -0.10 -3.27; O -3.00 0.30 -1.55; O -1.12 -1.58 2.90"}, "cell's_gap_eV": {"r²SCAN": 1.47, "HSE06": 2.58, "DD-PBE0": 3.52, "HISS": 3.5, "HSE06, relaxed": 2.67}, "calculated_static_permittivity_in_the_correction": 12.8, "charges": [{"charge": "+2", "starting_structures": "31", "hydrogen_is": "one H on metal and a hydroxyl", "hydrogen": [{"nearest_O_Å": 2.518, "its_metals": "Ga at 1.65 Å (3 O), Zn at 1.70 Å (3 O)", "other_H_Å": 3.263, "Bader_charge_e": -0.45}, {"nearest_O_Å": 0.997, "next_O_Å": 1.6, "between_those_O_Å": 2.53, "nearest_O's_metals": "Zn at 1.88 Å (4 O), In at 2.20 Å (6 O)", "other_H_Å": 3.263, "Bader_charge_e": 0.64}], "from_the_chosen_site_Å": 1.11, "film's_change": {"furthest_move": "Ga by 1.58 Å", "move_over_0.5_Å": "1 Ga, 4 O and 1 Zn", "bonds_broken": "2 Ga–O and 3 Zn–O", "bonds_made": "1 In–O, 2 Ga–O and 2 Zn–O"}, "atoms_within_3.5_Å_xyz": "O -0.96 -0.16 0.24; H 1.01 0.63 -1.12; H -1.01 -0.63 1.12; Ga 0.85 1.89 -0.07; Zn -1.22 -1.22 -1.29; In 1.48 -1.18 1.49; O 1.29 1.41 1.74; O -0.37 -1.54 2.28; In -2.43 1.41 -0.24; O -0.74 2.69 -0.39; O -2.21 0.39 -2.19; O 3.07 -0.21 0.67; Zn 1.86 0.46 -2.57; O -0.01 -2.33 -2.25", "H's_wavenumbers_cm⁻¹": [3048, 1728, 1083, 1022, 980, 601], "formation_energy_eV": {"r²SCAN": 2.15, "HSE06": 2.42, "DD-PBE0": 3.24, "HISS": 3.42, "HSE06, relaxed": 2.47}, "of_which_the_images'_correction_in_r²SCAN_eV": 0.39, "to_add_for_a_free_energy_eV": {"note": "Those two gases can't be in equilibrium together. In H₂, water sets a far lower potential for O, which wasn't calculated."}}, {"charge": "+1", "starting_structures": "2, of which 2 gave electrons to the conduction band", "no_form": "r²SCAN found none here, and the hybrids weren't tried."}, {"charge": "0", "starting_structures": "39", "hydrogen_is": "two H on metals", "hydrogen": [{"nearest_O_Å": 2.408, "its_metals": "In at 1.76 Å (4 O)", "other_H_Å": 2.417, "Bader_charge_e": -0.4}, {"nearest_O_Å": 2.75, "its_metals": "Ga at 1.64 Å (3 O), Zn at 1.71 Å (3 O)", "other_H_Å": 2.417, "Bader_charge_e": -0.46}], "from_the_chosen_site_Å": 0.62, "film's_change": {"furthest_move": "O by 0.64 Å", "move_over_0.5_Å": "3 O", "bonds_broken": "1 In–O and 1 Zn–O", "bonds_made": "1 Zn–O"}, "atoms_within_3.5_Å_xyz": "H 0.08 -1.13 0.41; H -0.08 1.13 -0.41; In 0.39 -0.58 2.06; Zn 0.87 0.96 -1.82; Zn -2.19 -0.82 -0.50; Ga -0.23 2.39 0.63; O -2.31 0.26 0.98; O 2.16 -0.45 -1.32; O 2.20 0.36 1.48; O -1.08 -1.95 -1.54; O 0.20 1.85 2.42; Ga 3.17 -0.47 0.21; O -0.30 0.48 -3.28; In -0.05 -3.45 -0.54", "H's_wavenumbers_cm⁻¹": [1735, 1644, 1015, 735, 597, 528], "formation_energy_eV": {"r²SCAN": 3.65, "HSE06": 3.49, "DD-PBE0": 3.48, "HISS": 3.57, "HSE06, relaxed": 3.48}, "to_add_for_a_free_energy_eV": {"for its H, against 0.05 bar of H₂": {"100 °C": 0.62}, "note": "Those two gases can't be in equilibrium together. In H₂, water sets a far lower potential for O, which wasn't calculated."}}], "level_(+2/0)_from_the_conduction_edge_eV": {"r²SCAN": 0.75, "HSE06": 0.54, "DD-PBE0": 0.12, "HISS": 0.08, "HSE06, relaxed": 0.51}, "stable_charge_at_the_conduction_edge,_before_any_hop": {"r²SCAN": "+2", "HSE06": "+2", "DD-PBE0": "+2", "HISS": "+2", "HSE06, relaxed": "+2"}, "those_methods_agree_on_it": true, "formation_energy_of_this_site's_vacancy_with_no_H,_before_any_settling_elsewhere,_by_charge_eV": {"+2": {"r²SCAN": 3.26, "HSE06": 3.46, "DD-PBE0": 4.29, "HISS": 4.5, "HSE06, relaxed": 3.5}, "0": {"r²SCAN": 3.96, "HSE06": 3.84, "DD-PBE0": 3.91, "HISS": 4.29, "HSE06, relaxed": 3.82}}, "energy_of_filling_it_from_H₂,_for_each_H,_with_electrons_at_the_conduction_edge_eV": {"from charge 0 to 0": {"r²SCAN": -0.15, "HSE06": -0.17, "DD-PBE0": -0.21, "HISS": -0.36, "HSE06, relaxed": -0.17}, "from charge +2 to 0": {"r²SCAN": 0.2, "HSE06": 0.02, "DD-PBE0": -0.4, "HISS": -0.46, "HSE06, relaxed": -0.01}}, "notes": ["At charge +2, the film doesn't go back once the defect is undone, but in r²SCAN stays 0.59 eV over where it began."], "note_on_the_runs": "A run of rough relaxations has up to four, with the time of all and the steps of the longest.", "run_times": ["rough r²SCAN relaxations of a search, in our DFT code, 29 runs (168 to 169 atoms): 49 to 576 s each on 8 vCPUs (AMD EPYC).", "relaxations with a learned potential, and not DFT, 2 runs (169 atoms): 3 to 5 s each on one shared H100.", "r²SCAN relaxation and single point, in our DFT code, 4 runs (168 to 169 atoms): 168 to 230 s each on 8 vCPUs (AMD EPYC).", "single points in HSE06, DD-PBE0, HISS, with the search for lower states, in our DFT code, 3 runs (168 to 169 atoms): 37 to 45 s each on one H200.", "HSE06 relaxation and single point, in our DFT code, 3 runs (168 to 169 atoms): 20 to 25 s each on one H200.", "r²SCAN force constants by finite differences, in our DFT code, 3 runs (168 to 169 atoms): 272 to 633 s each on 8 vCPUs (AMD EPYC).", "the molecule O₂ in each method, in our DFT code (2 atoms): 256 s on 8 vCPUs (AMD EPYC).", "the molecule H₂ in each method, in our DFT code (2 atoms): 149 s on 8 vCPUs (AMD EPYC).", "single points in r²SCAN, HSE06, DD-PBE0, HISS, with the search for lower states, in our DFT code (168 atoms): 117 s on one H200.", "single points in HSE06, with the search for lower states, in our DFT code (168 atoms): 40 s on one H200."]}